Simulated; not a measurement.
{"material": "Au on BeTe(001)", "family": "semiconductors under one contact", "design": {"semiconductor": "BeTe", "face": "(001)", "contact": "Au"}, "name": "Au on BeTe(001)", "semiconductor": "BeTe", "semiconductor_face": "(001)", "contact": "Au", "contact_structure": "fcc", "contact_space_group": "Fm-3m", "spin": "none, so any magnetic order is left out", "terminating_element": null, "segregated_element": null, "method": "Periodic cells of alternating semiconductor and contact, each with two interfaces and its own orientation of the contact, which takes the strain. The learned potential PET-MAD chose each cell's endings and arrangement. Our DFT code then relaxed all but the semiconductor's middle in r²SCAN (PAW, 480 eV). A barrier joins r²SCAN's Fermi level to the bulk's HSE06 band edges through the electrostatic potential in that middle, with spin–orbit coupling in the valence edge. It and the interface energy are means of the cell's two interfaces. The interface energy is against the bulk semiconductor and the strained contact, whose strain energy is the learned potential's, at the chemical potentials given, which are in the middle of any range that is left free, and against the pure element for any added atoms. That with no reservoir has each cell at the potentials that favour it least, of those that the two crystals allow. A relaxation has settled once its forces are under 0.12 eV/Å and the next step promises under 0.03 eV, or once they are under 0.35 eV/Å and two steps have gained under 0.03 eV.", "check_against_measurements": {"summary": "The calculated electron barriers were compared with 84 published values, for cleanly laid metals and a few silicides on 16 semiconductors, and their difference between two semiconductors under one contact was 0.42 eV off (root mean square), or 0.38 eV without two partly finished cases. Diamond, SiC, GaN and ZnO were then set aside, as their barriers had been 0.6 to 1.2 eV off in separate checks of changing the contact, and on the other eleven it was 0.30 eV off, against 0.58 eV for predicting none, with barriers that were 0.16 eV too low on average, and nearly 0.4 eV on ZnS, ZnTe and CdTe. The difference between two contacts on one III–V crystal was worse than predicting none, and so was that between two nitrides or other such compounds on Si or Ge. On Ge, counting a later comparison, six of the seven contacts that were calculated under 0.35 eV measure 0.49 to 0.60. The ordered alloys, InAs, GaSb, AlSb, AlP, BP, BAs, BeTe, CdSe, the polar faces of CdS, compound contacts on any of these but Si and Ge, hole barriers, interface energies and the effect of changing the face are unchecked.", "properties": {"electron barrier": {"bar": "missed, with an error in a change of 0.42 eV, against a bar of 0.40 and 1.50 for predicting no change, once two partly finished cases are counted", "least_change_taken_as_resolved": "0.45 eV"}}, "failed": {"a barrier's change between two contacts on one III–V crystal": "an error in a change of 0.22 eV, against a bar of 0.40 and 0.17 for predicting no change", "a barrier's change between two nitrides or other such compounds on Si or Ge": "an error in a change of 0.36 eV, against a bar of 0.40 and 0.26 for predicting no change"}}, "notes": ["every interface is clean and at 0 K; the search lets the outer 3 to 4 Å of each crystal mix, which for a reactive metal can take up most or all of the contact, as that may be only 11 Å thick", "the search is short and can miss the lowest arrangement, and the barriers have no image lowering or band bending", "the k-mesh is shifted to leave out the zone's centre, so states at a band's very edge aren't sampled; a negative barrier means that the Fermi level lies in the band, and its size is rough", "VASP supplied the band edges' small steps from the k-mesh to the true extrema, and the spin–orbit shift"], "caution": "Some of these results are doubtful; see the notes after them.", "electron_barrier_eV": 1.86, "hole_barrier_eV": 0.55, "hse06_band_gap_eV": 2.41, "interface_energy_J_per_m2": 0.78, "interface_energy_with_no_reservoir_J_per_m2": 0.88, "values_are": "means over the cells", "cells_without_a_result": 0, "barrier_standard_error_eV": 0.07, "barrier_standard_error_is": "from the 0.14 eV by which such a contact's cells usually scatter", "chemical_potentials_against_the_elements_eV": {"Be": -0.47, "Te": -0.47, "Au": 0.0}, "cells": [{"contact_face": "(110)", "contact_strains_percent": [2.9, -2.9], "area_angstrom2": 96.1, "formula": "Au70Be48Te54", "electron_barrier_eV": 1.78, "hole_barrier_eV": 0.63, "interface_energy_J_per_m2": 0.73, "rough_electron_barriers_at_the_semiconductors_upper_and_lower_faces_from_the_field_in_its_middle_eV": [1.69, 1.87], "k_mesh": [4, 2, 1], "largest_force_eV_per_angstrom": 0.055, "relaxation_settled": true, "thickest_mixed_layer_angstrom": 0.0, "contact_atoms": 70, "contact_atoms_over_3.6_angstrom_from_the_semiconductors": 48, "structure_from_the_learned_potential": {"lattice_angstrom": [[8.005, 0.0, 0.0], [0.0, 12.007, 0.0], [-2.027, -4.017, 38.527]], "species": ["Au", "Au", "Au", "Au", "Au", "Au", "Au", "Au", "Au", "Au", "Au", "Au", "Au", "Au", "Au", "Au", "Au", "Au", "Au", "Au", "Au", "Au", "Au", "Au", "Te", "Te", "Te", "Te", "Te", "Te", "Be", "Be", "Be", "Be", "Be", "Be", "Te", "Te", "Te", "Te", "Te", "Te", "Be", "Be", "Be", "Be", "Be", "Be", "Te", "Te", "Te", "Te", "Te", "Te", "Be", "Be", "Be", "Be", "Be", "Be", "Te", "Te", "Te", "Te", "Te", "Te", "Be", "Be", "Be", "Be", "Be", "Be", "Te", "Te", "Te", "Te", "Te", "Te", "Be", "Be", "Be", "Be", "Be", "Be", "Te", "Te", "Te", "Te", "Te", "Te", "Be", "Be", "Be", "Be", "Be", "Be", "Te", "Te", "Te", "Te", "Te", "Te", "Be", "Be", "Be", "Be", "Be", "Be", "Te", "Te", "Te", "Te", "Te", "Te", "Be", "Be", "Be", "Be", "Be", "Be", "Te", "Te", "Te", "Te", "Te", "Te", "Au", "Au", "Au", "Au", "Au", "Au", "Au", "Au", "Au", "Au", "Au", "Au", "Au", "Au", "Au", "Au", "Au", "Au", "Au", "Au", "Au", "Au", "Au", "Au", "Au", "Au", "Au", "Au", "Au", "Au", "Au", "Au", "Au", "Au", "Au", "Au", "Au", "Au", "Au", "Au", "Au", "Au", "Au", "Au", "Au", "Au"], "cartesian_positions_angstrom": [[0.017, 10.006, -16.653], [4.018, 10.006, -16.653], [4.018, 6.967, -16.599], [0.016, 1.037, -16.595], [0.016, 6.966, -16.597], [4.018, 1.038, -16.592], [0.015, 3.998, -16.421], [4.017, 4.002, -16.421], [2.017, 11.532, -15.202], [6.019, 11.531, -15.202], [2.018, 8.475, -15.204], [6.02, 8.476, -15.204], [6.022, 5.419, -14.966], [2.012, 5.419, -14.966], [2.02, 2.577, -14.961], [6.016, 2.577, -14.961], [4.019, 10.0, -13.854], [0.018, 10.001, -13.854], [4.019, 7.066, -13.8], [8.022, 0.926, -13.792], [8.02, 7.074, -13.792], [4.021, 0.918, -13.786], [4.018, 4.011, -13.267], [8.023, 4.001, -13.268], [4.002, 1.997, -11.342], [8.004, 1.986, -11.34], [8.008, 6.024, -11.337], [4.006, 6.035, -11.336], [8.008, 9.999, -11.235], [4.005, 9.954, -11.235], [2.0, 1.992, -9.964], [6.001, 1.993, -9.964], [2.002, 6.022, -9.958], [6.006, 6.021, -9.957], [2.002, 10.004, -9.935], [6.005, 10.004, -9.935], [2.004, 4.005, -8.526], [6.006, 4.005, -8.524], [6.004, 0.012, -8.489], [2.006, 0.011, -8.489], [2.002, 7.996, -8.478], [6.007, 7.996, -8.478], [0.002, 4.004, -7.092], [4.004, 4.004, -7.092], [8.007, 0.012, -7.078], [4.004, 7.995, -7.07], [4.005, 0.012, -7.075], [8.007, 7.995, -7.068], [4.004, 2.009, -5.658], [4.003, 5.995, -5.657], [4.003, 10.007, -5.658], [0.001, 2.009, -5.66], [0.001, 5.994, -5.656], [0.001, 10.008, -5.659], [6.004, 10.006, -4.245], [6.004, 2.001, -4.245], [6.004, 6.004, -4.245], [2.001, 10.006, -4.245], [2.001, 2.001, -4.245], [2.001, 6.004, -4.245], [6.004, 12.007, -2.83], [6.004, 4.002, -2.83], [6.004, 8.005, -2.83], [2.001, 12.007, -2.83], [2.001, 4.002, -2.83], [2.001, 8.005, -2.83], [0.0, 8.005, -1.415], [0.0, 0.0, -1.415], [0.0, 4.002, -1.415], [4.002, 8.005, -1.415], [4.002, 0.0, -1.415], [4.002, 4.002, -1.415], [0.0, 10.006, 0.0], [0.0, 2.001, 0.0], [0.0, 6.004, 0.0], [4.002, 10.006, 0.0], [4.002, 2.001, 0.0], [4.002, 6.004, 0.0], [2.001, 6.004, 1.415], [2.001, 10.006, 1.415], [2.001, 2.001, 1.415], [6.004, 6.004, 1.415], [6.004, 10.006, 1.415], [6.004, 2.001, 1.415], [2.001, 8.005, 2.83], [2.001, 12.007, 2.83], [2.001, 4.002, 2.83], [6.004, 8.005, 2.83], [6.004, 12.007, 2.83], [6.004, 4.002, 2.83], [4.002, 4.002, 4.245], [4.002, 8.005, 4.245], [4.002, 0.0, 4.245], [8.005, 4.002, 4.245], [8.005, 8.005, 4.245], [8.005, 0.0, 4.245], [4.0, 6.003, 5.643], [4.001, 10.018, 5.669], [4.002, 1.987, 5.669], [-0.001, 6.003, 5.643], [-0.001, 10.018, 5.669], [8.003, 1.986, 5.669], [6.001, 6.003, 7.048], [1.998, 6.003, 7.049], [1.999, 1.978, 7.09], [1.999, 10.027, 7.091], [6.001, 1.978, 7.091], [6.002, 10.027, 7.091], [6.0, 8.003, 8.46], [6.0, 4.001, 8.459], [1.998, 4.0, 8.459], [1.998, 8.003, 8.461], [1.999, 12.004, 8.574], [6.002, -0.003, 8.575], [8.0, 8.005, 9.872], [3.999, 8.005, 9.872], [8.0, 3.997, 9.87], [3.998, 3.996, 9.87], [3.999, -0.003, 10.041], [-0.001, -0.003, 10.041], [7.998, 5.999, 11.23], [3.996, 5.999, 11.23], [3.995, 9.922, 11.348], [3.995, 2.077, 11.344], [-0.006, 2.077, 11.344], [8.0, 9.922, 11.347], [5.996, 5.993, 13.072], [1.994, 5.995, 13.072], [5.996, 2.586, 13.134], [5.997, 9.402, 13.135], [1.994, 9.389, 13.136], [1.993, 2.596, 13.135], [7.996, 7.581, 14.453], [3.994, 7.581, 14.453], [7.996, 4.398, 14.451], [3.993, 4.398, 14.451], [3.993, 1.41, 14.693], [7.997, 1.409, 14.693], [3.994, 10.573, 14.692], [7.998, 10.573, 14.692], [5.995, 5.989, 15.904], [1.992, 5.989, 15.906], [5.996, 11.994, 16.05], [1.993, 11.994, 16.052], [5.995, 8.954, 16.014], [5.994, 3.025, 16.015], [1.991, 3.025, 16.017], [1.993, 8.953, 16.017], [3.994, 7.479, 17.464], [7.995, 7.479, 17.464], [3.994, 10.498, 17.566], [7.996, 10.498, 17.566], [3.994, 1.481, 17.567], [7.995, 1.481, 17.567], [3.993, 4.501, 17.464], [7.994, 4.501, 17.464], [1.992, 9.005, 18.984], [5.995, 9.004, 18.984], [1.992, 11.992, 19.067], [5.994, 11.991, 19.066], [1.992, 2.974, 18.983], [5.994, 2.974, 18.983], [1.992, 5.99, 18.914], [5.994, 5.99, 18.915], [7.996, 10.513, 20.515], [3.993, 10.512, 20.515], [7.994, 1.463, 20.515], [3.994, 1.463, 20.514], [7.995, 4.483, 20.387], [3.994, 4.483, 20.387], [7.997, 7.496, 20.388], [3.993, 7.495, 20.388]]}, "structure_relaxed_in_r2scan": {"lattice_angstrom": [[8.005, 0.0, 0.0], [0.0, 12.007, 0.0], [-2.025, -4.01, 38.452]], "species": ["Au", "Au", "Au", "Au", "Au", "Au", "Au", "Au", "Au", "Au", "Au", "Au", "Au", "Au", "Au", "Au", "Au", "Au", "Au", "Au", "Au", "Au", "Au", "Au", "Te", "Te", "Te", "Te", "Te", "Te", "Be", "Be", "Be", "Be", "Be", "Be", "Te", "Te", "Te", "Te", "Te", "Te", "Be", "Be", "Be", "Be", "Be", "Be", "Te", "Te", "Te", "Te", "Te", "Te", "Be", "Be", "Be", "Be", "Be", "Be", "Te", "Te", "Te", "Te", "Te", "Te", "Be", "Be", "Be", "Be", "Be", "Be", "Te", "Te", "Te", "Te", "Te", "Te", "Be", "Be", "Be", "Be", "Be", "Be", "Te", "Te", "Te", "Te", "Te", "Te", "Be", "Be", "Be", "Be", "Be", "Be", "Te", "Te", "Te", "Te", "Te", "Te", "Be", "Be", "Be", "Be", "Be", "Be", "Te", "Te", "Te", "Te", "Te", "Te", "Be", "Be", "Be", "Be", "Be", "Be", "Te", "Te", "Te", "Te", "Te", "Te", "Au", "Au", "Au", "Au", "Au", "Au", "Au", "Au", "Au", "Au", "Au", "Au", "Au", "Au", "Au", "Au", "Au", "Au", "Au", "Au", "Au", "Au", "Au", "Au", "Au", "Au", "Au", "Au", "Au", "Au", "Au", "Au", "Au", "Au", "Au", "Au", "Au", "Au", "Au", "Au", "Au", "Au", "Au", "Au", "Au", "Au"], "cartesian_positions_angstrom": [[0.013, 10.002, -16.644], [4.015, 10.001, -16.644], [4.015, 6.957, -16.588], [0.013, 1.037, -16.579], [0.012, 6.956, -16.583], [4.015, 1.038, -16.575], [0.011, 3.99, -16.397], [4.014, 3.997, -16.397], [2.013, 11.54, -15.176], [6.014, 11.54, -15.176], [2.012, 8.461, -15.18], [6.014, 8.461, -15.18], [6.02, 5.399, -14.92], [2.005, 5.399, -14.92], [2.017, 2.59, -14.908], [6.008, 2.59, -14.908], [4.013, 9.996, -13.87], [0.011, 10.0, -13.87], [4.013, 7.053, -13.82], [8.015, 0.928, -13.805], [8.015, 7.066, -13.809], [4.013, 0.917, -13.795], [4.012, 4.02, -13.21], [8.016, 4.003, -13.21], [4.003, 1.964, -11.344], [8.005, 1.947, -11.34], [8.007, 6.067, -11.336], [4.004, 6.085, -11.332], [8.006, 9.99, -11.23], [4.003, 9.94, -11.23], [2.002, 2.001, -9.96], [6.002, 2.001, -9.96], [2.001, 6.013, -9.952], [6.006, 6.014, -9.952], [2.002, 10.003, -9.924], [6.004, 10.003, -9.925], [2.002, 4.005, -8.532], [6.004, 4.005, -8.533], [6.002, 0.01, -8.499], [2.004, 0.011, -8.499], [2.0, 7.996, -8.484], [6.007, 7.996, -8.484], [-0.0, 4.004, -7.097], [4.003, 4.004, -7.098], [8.005, 0.014, -7.082], [4.004, 7.993, -7.073], [4.003, 0.014, -7.08], [8.006, 7.994, -7.069], [4.003, 2.011, -5.665], [4.003, 5.994, -5.662], [4.003, 10.008, -5.668], [0.001, 2.01, -5.665], [0.001, 5.994, -5.662], [0.001, 10.01, -5.668], [6.004, 10.006, -4.245], [6.004, 2.001, -4.245], [6.004, 6.004, -4.245], [2.001, 10.006, -4.245], [2.001, 2.001, -4.245], [2.001, 6.004, -4.245], [6.004, 12.007, -2.83], [6.004, 4.002, -2.83], [6.004, 8.005, -2.83], [2.001, 12.007, -2.83], [2.001, 4.002, -2.83], [2.001, 8.005, -2.83], [0.0, 8.005, -1.415], [0.0, 0.0, -1.415], [0.0, 4.002, -1.415], [4.002, 8.005, -1.415], [4.002, 0.0, -1.415], [4.002, 4.002, -1.415], [0.0, 10.006, 0.0], [0.0, 2.001, 0.0], [0.0, 6.004, 0.0], [4.002, 10.006, 0.0], [4.002, 2.001, 0.0], [4.002, 6.004, 0.0], [2.001, 6.004, 1.415], [2.001, 10.006, 1.415], [2.001, 2.001, 1.415], [6.004, 6.004, 1.415], [6.004, 10.006, 1.415], [6.004, 2.001, 1.415], [2.001, 8.005, 2.83], [2.001, 12.007, 2.83], [2.001, 4.002, 2.83], [6.004, 8.005, 2.83], [6.004, 12.007, 2.83], [6.004, 4.002, 2.83], [4.002, 4.002, 4.245], [4.002, 8.005, 4.245], [4.002, 0.0, 4.245], [8.005, 4.002, 4.245], [8.005, 8.005, 4.245], [8.005, 0.0, 4.245], [4.001, 6.003, 5.654], [4.0, 10.017, 5.674], [4.0, 1.989, 5.674], [-0.002, 6.003, 5.655], [-0.002, 10.017, 5.674], [8.003, 1.989, 5.674], [6.001, 6.002, 7.067], [1.999, 6.002, 7.067], [1.999, 1.984, 7.098], [1.999, 10.02, 7.098], [6.001, 1.984, 7.098], [6.001, 10.02, 7.098], [6.0, 8.005, 8.482], [6.0, 3.999, 8.481], [1.997, 3.999, 8.481], [1.997, 8.004, 8.481], [1.997, 12.005, 8.574], [6.0, -0.002, 8.574], [8.0, 8.017, 9.892], [3.998, 8.017, 9.892], [8.0, 3.986, 9.891], [3.998, 3.986, 9.89], [3.998, -0.002, 10.026], [-0.004, -0.003, 10.026], [7.998, 6.001, 11.241], [3.996, 6.0, 11.241], [3.996, 9.938, 11.365], [3.996, 2.064, 11.362], [-0.005, 2.063, 11.362], [8.0, 9.938, 11.365], [5.996, 5.995, 13.102], [1.994, 5.996, 13.102], [5.996, 2.697, 13.134], [5.996, 9.294, 13.134], [1.994, 9.285, 13.134], [1.994, 2.705, 13.134], [7.996, 7.597, 14.429], [3.994, 7.596, 14.429], [7.996, 4.392, 14.428], [3.994, 4.392, 14.428], [3.994, 1.4, 14.636], [7.998, 1.4, 14.636], [3.993, 10.587, 14.637], [7.998, 10.587, 14.637], [5.995, 5.992, 15.921], [1.992, 5.992, 15.922], [5.995, 11.996, 16.023], [1.993, 11.996, 16.024], [5.995, 8.952, 16.014], [5.995, 3.033, 16.014], [1.992, 3.033, 16.016], [1.993, 8.951, 16.016], [3.994, 7.472, 17.448], [7.995, 7.472, 17.448], [3.994, 10.508, 17.52], [7.996, 10.508, 17.52], [3.994, 1.474, 17.52], [7.995, 1.474, 17.52], [3.994, 4.512, 17.447], [7.995, 4.512, 17.447], [1.992, 9.02, 18.947], [5.994, 9.02, 18.946], [1.992, 11.994, 19.032], [5.994, 11.992, 19.031], [1.992, 2.962, 18.944], [5.994, 2.962, 18.944], [1.992, 5.992, 18.902], [5.994, 5.992, 18.902], [7.995, 10.522, 20.492], [3.991, 10.522, 20.492], [7.993, 1.457, 20.488], [3.993, 1.456, 20.488], [7.994, 4.471, 20.354], [3.993, 4.471, 20.354], [7.996, 7.512, 20.356], [3.992, 7.512, 20.356]]}}, {"contact_face": "(110)", "contact_strains_percent": [2.9, -2.9], "area_angstrom2": 48.1, "formula": "Au33Be20Te21", "electron_barrier_eV": 1.76, "hole_barrier_eV": 0.64, "interface_energy_J_per_m2": 0.79, "k_mesh": [6, 4, 1], "largest_force_eV_per_angstrom": 0.087, "relaxation_settled": true, "thickest_mixed_layer_angstrom": 0.0, "contact_atoms": 33, "contact_atoms_over_3.6_angstrom_from_the_semiconductors": 22, "structure_from_the_learned_potential": {"lattice_angstrom": [[4.002, 4.002, 0.0], [-8.005, 4.002, 0.0], [0.927, -1.118, 32.557]], "species": ["Au", "Au", "Au", "Au", "Au", "Au", "Au", "Au", "Au", "Au", "Au", "Be", "Te", "Te", "Te", "Be", "Be", "Be", "Te", "Te", "Te", "Be", "Be", "Be", "Te", "Te", "Te", "Be", "Be", "Be", "Te", "Te", "Te", "Be", "Be", "Be", "Te", "Te", "Te", "Be", "Be", "Be", "Te", "Te", "Te", "Be", "Be", "Be", "Te", "Te", "Te", "Be", "Au", "Au", "Au", "Au", "Au", "Au", "Au", "Au", "Au", "Au", "Au", "Au", "Au", "Au", "Au", "Au", "Au", "Au", "Au", "Au", "Au", "Au"], "cartesian_positions_angstrom": [[-0.459, 4.634, -13.691], [-3.465, 7.622, -13.444], [-5.468, 5.592, -13.38], [-2.522, 2.686, -13.287], [2.04, 4.071, -12.095], [0.024, 2.046, -12.083], [-3.152, 5.353, -11.778], [-5.006, 3.25, -11.736], [-0.581, 4.556, -10.994], [-5.653, 5.88, -10.39], [-2.256, 2.164, -10.323], [-2.014, 6.025, -9.858], [2.006, 3.986, -8.583], [-6.007, 3.973, -8.484], [-2.021, 4.063, -8.391], [-0.044, 0.034, -7.13], [0.055, 3.968, -7.098], [-4.064, 4.003, -7.031], [-4.015, 6.028, -5.669], [0.003, 1.994, -5.665], [0.012, 5.984, -5.661], [-2.001, 2.001, -4.245], [-2.001, 6.004, -4.245], [2.001, 2.001, -4.245], [-2.001, 4.002, -2.83], [-6.004, 4.002, -2.83], [2.001, 4.002, -2.83], [0.0, 0.0, -1.415], [0.0, 4.002, -1.415], [-4.002, 4.002, -1.415], [0.0, 2.001, 0.0], [0.0, 6.004, 0.0], [-4.002, 6.004, 0.0], [-2.001, 6.004, 1.415], [2.001, 2.001, 1.415], [-2.001, 2.001, 1.415], [-6.004, 4.002, 2.83], [2.001, 4.002, 2.83], [-2.001, 4.002, 2.83], [0.0, 4.002, 4.245], [-4.002, 4.002, 4.245], [0.0, 0.0, 4.245], [-0.001, 6.003, 5.668], [-3.974, 5.987, 5.661], [-0.031, 2.014, 5.658], [1.997, 1.996, 7.014], [-2.04, 2.054, 7.122], [-1.964, 5.95, 7.126], [2.05, 3.982, 8.407], [-6.064, 4.017, 8.418], [-1.999, 4.0, 8.595], [3.992, 3.997, 9.781], [-4.184, 4.378, 10.294], [0.183, 3.609, 10.3], [-5.0, 6.97, 11.582], [0.943, 1.024, 11.594], [-0.013, 5.996, 11.872], [-2.009, 3.99, 11.907], [-2.565, 6.549, 13.099], [-1.478, 1.444, 13.142], [-4.548, 4.52, 13.143], [0.514, 3.468, 13.152], [0.99, 0.984, 14.633], [-2.029, 3.991, 14.733], [2.982, 2.995, 14.632], [-0.02, 5.997, 14.722], [0.482, 3.491, 16.074], [-2.521, 6.488, 16.118], [-1.531, 1.499, 16.193], [-4.528, 4.492, 16.137], [-0.044, 6.036, 17.674], [0.974, 0.971, 17.564], [-2.055, 4.004, 17.674], [2.995, 2.982, 17.559]]}, "structure_relaxed_in_r2scan": {"lattice_angstrom": [[4.002, 4.002, 0.0], [-8.005, 4.002, 0.0], [0.964, -1.12, 32.443]], "species": ["Au", "Au", "Au", "Au", "Au", "Au", "Au", "Au", "Au", "Au", "Au", "Be", "Te", "Te", "Te", "Be", "Be", "Be", "Te", "Te", "Te", "Be", "Be", "Be", "Te", "Te", "Te", "Be", "Be", "Be", "Te", "Te", "Te", "Be", "Be", "Be", "Te", "Te", "Te", "Be", "Be", "Be", "Te", "Te", "Te", "Be", "Be", "Be", "Te", "Te", "Te", "Be", "Au", "Au", "Au", "Au", "Au", "Au", "Au", "Au", "Au", "Au", "Au", "Au", "Au", "Au", "Au", "Au", "Au", "Au", "Au", "Au", "Au", "Au"], "cartesian_positions_angstrom": [[-0.444, 4.616, -13.706], [-3.475, 7.625, -13.413], [-5.488, 5.597, -13.379], [-2.55, 2.703, -13.237], [2.044, 4.057, -12.084], [0.016, 2.053, -12.044], [-3.162, 5.357, -11.748], [-5.044, 3.273, -11.712], [-0.574, 4.594, -11.015], [-5.651, 5.824, -10.395], [-2.293, 2.19, -10.353], [-2.027, 6.043, -9.83], [2.013, 3.979, -8.6], [-6.003, 3.972, -8.454], [-2.005, 4.059, -8.402], [-0.052, 0.036, -7.118], [0.067, 3.975, -7.106], [-4.041, 3.998, -7.03], [-4.012, 6.026, -5.672], [0.004, 2.001, -5.664], [0.016, 5.986, -5.663], [-2.001, 2.001, -4.245], [-2.001, 6.004, -4.245], [2.001, 2.001, -4.245], [-2.001, 4.002, -2.83], [-6.004, 4.002, -2.83], [2.001, 4.002, -2.83], [0.0, 0.0, -1.415], [0.0, 4.002, -1.415], [-4.002, 4.002, -1.415], [0.0, 2.001, 0.0], [0.0, 6.004, 0.0], [-4.002, 6.004, 0.0], [-2.001, 6.004, 1.415], [2.001, 2.001, 1.415], [-2.001, 2.001, 1.415], [-6.004, 4.002, 2.83], [2.001, 4.002, 2.83], [-2.001, 4.002, 2.83], [0.0, 4.002, 4.245], [-4.002, 4.002, 4.245], [0.0, 0.0, 4.245], [-0.004, 6.005, 5.681], [-3.974, 5.987, 5.66], [-0.035, 2.02, 5.661], [1.998, 2.005, 6.998], [-2.038, 2.073, 7.139], [-1.975, 5.937, 7.139], [2.048, 3.98, 8.401], [-6.072, 4.032, 8.404], [-2.01, 4.008, 8.653], [3.989, 4.018, 9.758], [-4.298, 4.426, 10.359], [0.26, 3.551, 10.351], [-5.017, 7.004, 11.596], [0.959, 0.999, 11.608], [-0.012, 5.994, 11.829], [-2.018, 3.998, 11.854], [-2.561, 6.549, 13.092], [-1.493, 1.458, 13.137], [-4.524, 4.512, 13.179], [0.487, 3.466, 13.166], [0.995, 0.976, 14.615], [-2.024, 3.988, 14.702], [2.988, 3.001, 14.6], [-0.013, 5.992, 14.681], [0.49, 3.484, 16.0], [-2.5, 6.476, 16.069], [-1.523, 1.487, 16.167], [-4.511, 4.49, 16.097], [-0.028, 6.034, 17.607], [0.995, 0.961, 17.495], [-2.031, 3.995, 17.626], [3.025, 2.974, 17.487]]}}, {"contact_face": "(100)", "contact_strains_percent": [-2.9, -2.9], "area_angstrom2": 64.1, "formula": "Au57Be28Te28", "electron_barrier_eV": 2.02, "hole_barrier_eV": 0.39, "interface_energy_J_per_m2": 0.8, "rough_electron_barriers_at_the_semiconductors_upper_and_lower_faces_from_the_field_in_its_middle_eV": [2.07, 1.96], "k_mesh": [4, 4, 1], "largest_force_eV_per_angstrom": 0.06, "relaxation_settled": true, "thickest_mixed_layer_angstrom": 0.1, "contact_atoms": 57, "contact_atoms_over_3.6_angstrom_from_the_semiconductors": 42, "structure_from_the_learned_potential": {"lattice_angstrom": [[8.005, 0.0, 0.0], [0.0, 8.005, 0.0], [-0.0, 3.998, 35.987]], "species": ["Au", "Au", "Au", "Au", "Au", "Au", "Au", "Au", "Au", "Au", "Au", "Au", "Au", "Au", "Au", "Au", "Be", "Be", "Au", "Te", "Te", "Te", "Te", "Be", "Be", "Be", "Be", "Te", "Te", "Te", "Te", "Be", "Be", "Be", "Be", "Te", "Te", "Te", "Te", "Be", "Be", "Be", "Be", "Te", "Te", "Te", "Te", "Be", "Be", "Be", "Be", "Te", "Te", "Te", "Te", "Be", "Be", "Be", "Be", "Te", "Te", "Te", "Te", "Be", "Be", "Be", "Be", "Te", "Te", "Te", "Te", "Be", "Be", "Au", "Au", "Au", "Au", "Au", "Au", "Au", "Au", "Au", "Au", "Au", "Au", "Au", "Au", "Au", "Au", "Au", "Au", "Au", "Au", "Au", "Au", "Au", "Au", "Au", "Au", "Au", "Au", "Au", "Au", "Au", "Au", "Au", "Au", "Au", "Au", "Au", "Au", "Au", "Au"], "cartesian_positions_angstrom": [[2.005, 6.002, -13.862], [6.008, 6.002, -13.825], [4.034, 3.967, -13.815], [7.98, 3.967, -13.814], [7.98, 0.032, -13.814], [4.034, 0.032, -13.815], [2.005, 2.0, -13.789], [6.007, 2.0, -13.688], [4.084, 6.002, -11.774], [7.937, 6.001, -11.775], [2.007, 3.957, -11.7], [2.006, 0.042, -11.701], [6.01, 3.977, -11.484], [6.012, 0.022, -11.482], [4.0, 1.999, -11.384], [8.019, 2.0, -11.383], [2.009, 2.0, -10.027], [6.006, 2.002, -9.93], [2.007, 6.003, -9.89], [6.005, 7.95, -8.572], [6.004, 4.061, -8.574], [2.004, 3.843, -8.383], [2.003, 0.158, -8.382], [7.946, 3.982, -7.096], [4.063, 0.022, -7.094], [7.946, 0.021, -7.094], [4.063, 3.982, -7.094], [4.01, 6.003, -5.682], [4.03, 2.001, -5.647], [-0.005, 6.003, -5.682], [-0.027, 2.001, -5.648], [6.004, 2.001, -4.245], [6.004, 6.004, -4.245], [2.001, 2.001, -4.245], [2.001, 6.004, -4.245], [6.004, 4.002, -2.83], [6.004, 8.005, -2.83], [2.001, 4.002, -2.83], [2.001, 8.005, -2.83], [0.0, 0.0, -1.415], [0.0, 4.002, -1.415], [4.002, 0.0, -1.415], [4.002, 4.002, -1.415], [0.0, 2.001, 0.0], [0.0, 6.004, 0.0], [4.002, 2.001, 0.0], [4.002, 6.004, 0.0], [2.001, 6.004, 1.415], [2.001, 2.001, 1.415], [6.004, 6.004, 1.415], [6.004, 2.001, 1.415], [2.001, 8.005, 2.83], [2.001, 4.002, 2.83], [6.004, 8.005, 2.83], [6.004, 4.002, 2.83], [4.002, 4.002, 4.245], [4.002, 0.0, 4.245], [8.005, 4.002, 4.245], [8.005, 0.0, 4.245], [4.001, 5.999, 5.662], [4.001, 2.003, 5.663], [-0.001, 6.005, 5.663], [-0.001, 1.997, 5.662], [2.0, 6.003, 7.096], [6.002, 2.001, 7.096], [1.999, 2.001, 7.097], [6.001, 6.003, 7.098], [6.043, 4.0, 8.468], [2.041, -0.002, 8.468], [5.961, -0.001, 8.469], [1.959, 4.001, 8.469], [-0.003, 7.998, 9.823], [3.999, 3.996, 9.823], [6.047, 3.991, 11.249], [2.045, 7.993, 11.249], [1.956, 3.989, 11.253], [5.959, 7.992, 11.253], [0.002, 6.022, 11.293], [4.004, 2.019, 11.293], [-0.001, 1.96, 11.293], [4.001, 5.963, 11.294], [8.004, 3.993, 13.438], [4.001, 7.996, 13.438], [6.003, 5.995, 13.468], [2.001, 5.994, 13.468], [2.001, 1.992, 13.468], [6.003, 1.992, 13.469], [0.001, 7.996, 13.488], [4.003, 3.993, 13.488], [1.997, 3.994, 15.637], [0.001, 1.994, 15.653], [2.005, 7.997, 15.637], [0.0, 5.994, 15.65], [6.007, 3.994, 15.636], [4.002, 1.992, 15.653], [6.0, 7.997, 15.636], [4.002, 5.996, 15.65], [0.002, 3.998, 17.82], [6.005, 1.994, 17.819], [0.002, 7.993, 17.83], [6.004, 5.996, 17.822], [4.002, 3.998, 17.83], [2.002, 1.994, 17.824], [4.003, 7.994, 17.82], [2.002, 5.996, 17.826], [6.006, 4.006, 20.009], [4.012, 1.993, 19.983], [6.005, 7.987, 20.009], [4.009, 5.997, 20.01], [2.002, 4.001, 20.012], [-0.005, 1.995, 19.983], [2.003, 7.993, 20.012], [-0.003, 5.996, 20.01]]}, "structure_relaxed_in_r2scan": {"lattice_angstrom": [[8.005, 0.0, 0.0], [0.0, 8.005, 0.0], [0.001, 4.004, 36.143]], "species": ["Au", "Au", "Au", "Au", "Au", "Au", "Au", "Au", "Au", "Au", "Au", "Au", "Au", "Au", "Au", "Au", "Be", "Be", "Au", "Te", "Te", "Te", "Te", "Be", "Be", "Be", "Be", "Te", "Te", "Te", "Te", "Be", "Be", "Be", "Be", "Te", "Te", "Te", "Te", "Be", "Be", "Be", "Be", "Te", "Te", "Te", "Te", "Be", "Be", "Be", "Be", "Te", "Te", "Te", "Te", "Be", "Be", "Be", "Be", "Te", "Te", "Te", "Te", "Be", "Be", "Be", "Be", "Te", "Te", "Te", "Te", "Be", "Be", "Au", "Au", "Au", "Au", "Au", "Au", "Au", "Au", "Au", "Au", "Au", "Au", "Au", "Au", "Au", "Au", "Au", "Au", "Au", "Au", "Au", "Au", "Au", "Au", "Au", "Au", "Au", "Au", "Au", "Au", "Au", "Au", "Au", "Au", "Au", "Au", "Au", "Au", "Au", "Au"], "cartesian_positions_angstrom": [[2.002, 6.001, -13.88], [6.005, 6.001, -13.856], [4.035, 3.968, -13.869], [7.974, 3.963, -13.87], [7.974, 0.03, -13.868], [4.034, 0.033, -13.87], [2.002, 1.999, -13.791], [6.004, 1.999, -13.632], [4.073, 6.004, -11.794], [7.938, 6.0, -11.795], [2.004, 3.94, -11.695], [2.003, 0.06, -11.695], [6.004, 3.984, -11.47], [6.008, 0.015, -11.469], [4.006, 2.0, -11.344], [8.006, 1.999, -11.344], [2.003, 2.001, -9.96], [6.003, 2.002, -9.841], [2.003, 6.004, -9.894], [6.003, 7.939, -8.557], [6.004, 4.071, -8.558], [1.997, 3.853, -8.374], [2.005, 0.15, -8.374], [7.943, 3.985, -7.079], [4.063, 0.018, -7.079], [7.946, 0.016, -7.082], [4.06, 3.987, -7.082], [4.009, 6.004, -5.679], [4.024, 2.003, -5.65], [-0.006, 6.004, -5.679], [-0.021, 2.0, -5.65], [6.004, 2.001, -4.245], [6.004, 6.004, -4.245], [2.001, 2.001, -4.245], [2.001, 6.004, -4.245], [6.004, 4.002, -2.83], [6.004, 8.005, -2.83], [2.001, 4.002, -2.83], [2.001, 8.005, -2.83], [0.0, 0.0, -1.415], [0.0, 4.002, -1.415], [4.002, 0.0, -1.415], [4.002, 4.002, -1.415], [0.0, 2.001, 0.0], [0.0, 6.004, 0.0], [4.002, 2.001, 0.0], [4.002, 6.004, 0.0], [2.001, 6.004, 1.415], [2.001, 2.001, 1.415], [6.004, 6.004, 1.415], [6.004, 2.001, 1.415], [2.001, 8.005, 2.83], [2.001, 4.002, 2.83], [6.004, 8.005, 2.83], [6.004, 4.002, 2.83], [4.002, 4.002, 4.245], [4.002, 0.0, 4.245], [8.005, 4.002, 4.245], [8.005, 0.0, 4.245], [3.999, 6.003, 5.658], [4.004, 1.999, 5.652], [0.0, 6.003, 5.658], [-0.004, 2.002, 5.652], [2.0, 6.003, 7.067], [6.002, 2.001, 7.059], [1.999, 2.001, 7.05], [6.002, 6.003, 7.06], [6.053, 4.001, 8.436], [2.07, 0.008, 8.435], [5.951, -0.001, 8.437], [1.93, 3.992, 8.436], [0.008, 8.013, 9.704], [3.991, 3.984, 9.704], [6.071, 3.997, 11.23], [2.064, 7.998, 11.238], [1.932, 3.991, 11.239], [5.93, 7.993, 11.231], [-0.001, 6.063, 11.27], [4.003, 2.061, 11.253], [-0.007, 1.926, 11.255], [3.997, 5.928, 11.272], [7.999, 3.985, 13.418], [4.002, 8.009, 13.418], [6.001, 5.997, 13.459], [1.998, 5.997, 13.459], [1.998, 1.995, 13.484], [6.001, 1.994, 13.481], [-0.001, 8.009, 13.49], [3.999, 3.985, 13.49], [1.993, 4.005, 15.644], [-0.002, 1.993, 15.713], [2.006, 7.99, 15.644], [0.001, 5.998, 15.671], [6.008, 4.003, 15.639], [4.0, 1.998, 15.713], [5.995, 7.993, 15.638], [3.998, 5.998, 15.671], [0.001, 4.012, 17.862], [6.003, 1.997, 17.871], [0.001, 7.989, 17.885], [6.003, 5.999, 17.88], [4.0, 4.009, 17.884], [2.0, 1.997, 17.882], [4.0, 7.986, 17.862], [2.0, 5.999, 17.905], [6.006, 4.007, 20.102], [4.009, 1.997, 20.06], [6.002, 7.994, 20.102], [4.014, 6.002, 20.106], [1.999, 3.996, 20.116], [-0.006, 1.999, 20.06], [2.003, 8.005, 20.116], [-0.011, 5.999, 20.106]]}}, {"contact_face": "(100)", "contact_strains_percent": [-2.9, -2.9], "area_angstrom2": 80.1, "formula": "Au72Be37Te35", "electron_barrier_eV": 1.87, "hole_barrier_eV": 0.54, "interface_energy_J_per_m2": 0.81, "rough_electron_barriers_at_the_semiconductors_upper_and_lower_faces_from_the_field_in_its_middle_eV": [1.74, 2.0], "k_mesh": [4, 4, 1], "largest_force_eV_per_angstrom": 0.026, "relaxation_settled": true, "thickest_mixed_layer_angstrom": 0.3, "contact_atoms": 72, "contact_atoms_over_3.6_angstrom_from_the_semiconductors": 52, "structure_from_the_learned_potential": {"lattice_angstrom": [[4.002, 8.005, 0.0], [-8.005, 4.002, 0.0], [-5.413, -1.654, 36.611]], "species": ["Au", "Au", "Au", "Au", "Au", "Au", "Au", "Au", "Au", "Au", "Au", "Au", "Au", "Au", "Au", "Au", "Au", "Au", "Au", "Au", "Be", "Au", "Be", "Be", "Te", "Te", "Te", "Te", "Te", "Be", "Be", "Be", "Be", "Be", "Te", "Te", "Te", "Te", "Te", "Be", "Be", "Be", "Be", "Be", "Te", "Te", "Te", "Te", "Te", "Be", "Be", "Be", "Be", "Be", "Te", "Te", "Te", "Te", "Te", "Be", "Be", "Be", "Be", "Be", "Te", "Te", "Te", "Te", "Te", "Be", "Be", "Be", "Be", "Be", "Te", "Te", "Te", "Te", "Te", "Be", "Be", "Be", "Be", "Be", "Te", "Te", "Te", "Te", "Te", "Be", "Be", "Au", "Be", "Be", "Au", "Au", "Au", "Au", "Au", "Au", "Au", "Au", "Au", "Au", "Au", "Au", "Au", "Au", "Au", "Au", "Au", "Au", "Au", "Au", "Au", "Au", "Au", "Au", "Au", "Au", "Au", "Au", "Au", "Au", "Au", "Au", "Au", "Au", "Au", "Au", "Au", "Au", "Au", "Au", "Au", "Au", "Au", "Au", "Au", "Au", "Au", "Au", "Au", "Au"], "cartesian_positions_angstrom": [[-2.95, 5.707, -13.902], [0.304, 8.141, -13.889], [-5.764, 6.119, -13.901], [-0.152, 5.261, -13.881], [-2.562, 8.55, -13.891], [-0.594, 2.479, -13.792], [-3.353, 2.914, -13.799], [-5.331, 8.903, -13.851], [3.084, 7.704, -13.789], [-6.154, 3.332, -13.788], [-1.275, 7.01, -11.892], [-1.75, 4.018, -11.656], [1.418, 6.438, -11.732], [-2.201, 1.234, -11.47], [1.022, 3.669, -11.628], [-4.168, 7.351, -11.67], [-0.95, 9.789, -11.642], [-7.396, 4.941, -11.598], [-4.553, 4.566, -11.589], [-3.802, 10.128, -11.399], [-5.832, 6.052, -10.115], [-2.714, 5.918, -9.831], [2.5, 5.941, -9.772], [-2.213, 10.057, -9.75], [2.011, 8.028, -8.654], [-5.962, 7.957, -8.476], [-5.991, 4.081, -8.471], [-1.987, 3.736, -8.497], [-2.02, 8.086, -8.386], [-0.036, 4.024, -7.109], [3.955, 8.06, -7.125], [0.071, 7.976, -7.123], [-3.934, 3.973, -7.078], [-3.996, 8.009, -6.983], [0.003, 9.974, -5.662], [-3.992, 5.981, -5.641], [-4.016, 10.054, -5.661], [-0.003, 2.019, -5.662], [0.01, 6.002, -5.677], [2.001, 6.004, -4.245], [-2.001, 2.001, -4.245], [-2.001, 6.004, -4.245], [-2.001, 10.006, -4.245], [-6.004, 6.004, -4.245], [2.001, 8.005, -2.83], [-2.001, 4.002, -2.83], [-2.001, 8.005, -2.83], [-6.004, 4.002, -2.83], [-6.004, 8.005, -2.83], [-4.002, 8.005, -1.415], [0.0, 0.0, -1.415], [0.0, 4.002, -1.415], [0.0, 8.005, -1.415], [-4.002, 4.002, -1.415], [-4.002, 10.006, 0.0], [0.0, 2.001, 0.0], [0.0, 6.004, 0.0], [0.0, 10.006, 0.0], [-4.002, 6.004, 0.0], [-2.001, 6.004, 1.415], [-2.001, 10.006, 1.415], [-6.004, 6.004, 1.415], [2.001, 6.004, 1.415], [-2.001, 2.001, 1.415], [-2.001, 8.005, 2.83], [-6.004, 4.002, 2.83], [-6.004, 8.005, 2.83], [2.001, 8.005, 2.83], [-2.001, 4.002, 2.83], [0.0, 4.002, 4.245], [0.0, 8.005, 4.245], [-4.002, 4.002, 4.245], [-4.002, 8.005, 4.245], [4.002, 8.005, 4.245], [-0.01, 5.998, 5.683], [-0.009, 10.002, 5.637], [-3.982, 5.998, 5.66], [-4.034, 10.009, 5.657], [0.022, 2.011, 5.675], [-2.011, 1.997, 7.041], [1.969, 6.006, 7.106], [-2.022, 10.025, 7.033], [-2.005, 5.982, 7.108], [-5.951, 6.024, 7.092], [-2.106, 3.939, 8.483], [1.984, 8.022, 8.527], [-5.862, 8.029, 8.518], [-6.09, 4.0, 8.486], [-1.967, 8.038, 8.473], [-4.1, 3.654, 9.827], [-0.009, 8.333, 9.912], [0.03, 3.225, 10.026], [3.897, 8.01, 10.118], [-3.9, 8.46, 9.915], [-0.337, 10.03, 11.47], [-3.255, 10.247, 11.424], [2.087, 6.84, 11.802], [-6.806, 5.178, 11.748], [-1.531, 1.659, 11.752], [-0.656, 7.246, 11.832], [-4.022, 4.801, 11.802], [-3.48, 7.485, 11.896], [1.743, 4.027, 12.019], [-1.226, 4.542, 12.076], [-5.61, 3.576, 13.876], [-1.925, 8.857, 13.958], [0.88, 8.482, 13.98], [-2.803, 3.227, 14.053], [3.651, 8.023, 14.03], [-5.174, 6.365, 14.08], [0.495, 5.668, 14.092], [-4.715, 9.221, 14.067], [-2.351, 6.058, 14.135], [0.029, 2.834, 14.107], [2.058, 6.846, 16.227], [1.652, 4.032, 16.264], [-6.769, 5.223, 16.213], [-3.149, 10.432, 16.175], [-0.728, 7.258, 16.225], [-1.148, 4.452, 16.27], [-1.566, 1.647, 16.227], [-3.545, 7.633, 16.236], [-3.971, 4.828, 16.23], [-0.367, 10.048, 16.163], [0.457, 5.658, 18.432], [0.045, 2.847, 18.422], [3.646, 8.042, 18.386], [-4.748, 9.244, 18.404], [-2.344, 6.051, 18.422], [-2.762, 3.25, 18.402], [0.846, 8.457, 18.396], [-5.155, 6.436, 18.409], [-5.563, 3.632, 18.374], [-1.95, 8.848, 18.385], [-1.15, 4.47, 20.606], [-1.556, 1.654, 20.562], [2.048, 6.85, 20.589], [1.656, 4.062, 20.598], [-3.95, 4.843, 20.586], [-0.368, 10.054, 20.57], [-0.763, 7.265, 20.609], [-6.749, 5.243, 20.556], [-3.159, 10.44, 20.567], [-3.551, 7.649, 20.588]]}, "structure_relaxed_in_r2scan": {"lattice_angstrom": [[4.002, 8.005, 0.0], [-8.005, 4.002, 0.0], [-5.395, -1.692, 36.63]], "species": ["Au", "Au", "Au", "Au", "Au", "Au", "Au", "Au", "Au", "Au", "Au", "Au", "Au", "Au", "Au", "Au", "Au", "Au", "Au", "Au", "Be", "Au", "Be", "Be", "Te", "Te", "Te", "Te", "Te", "Be", "Be", "Be", "Be", "Be", "Te", "Te", "Te", "Te", "Te", "Be", "Be", "Be", "Be", "Be", "Te", "Te", "Te", "Te", "Te", "Be", "Be", "Be", "Be", "Be", "Te", "Te", "Te", "Te", "Te", "Be", "Be", "Be", "Be", "Be", "Te", "Te", "Te", "Te", "Te", "Be", "Be", "Be", "Be", "Be", "Te", "Te", "Te", "Te", "Te", "Be", "Be", "Be", "Be", "Be", "Te", "Te", "Te", "Te", "Te", "Be", "Be", "Au", "Be", "Be", "Au", "Au", "Au", "Au", "Au", "Au", "Au", "Au", "Au", "Au", "Au", "Au", "Au", "Au", "Au", "Au", "Au", "Au", "Au", "Au", "Au", "Au", "Au", "Au", "Au", "Au", "Au", "Au", "Au", "Au", "Au", "Au", "Au", "Au", "Au", "Au", "Au", "Au", "Au", "Au", "Au", "Au", "Au", "Au", "Au", "Au", "Au", "Au", "Au", "Au"], "cartesian_positions_angstrom": [[-2.973, 5.706, -13.859], [0.285, 8.14, -13.866], [-5.78, 6.127, -13.888], [-0.178, 5.265, -13.85], [-2.577, 8.55, -13.874], [-0.607, 2.478, -13.76], [-3.362, 2.923, -13.792], [-5.342, 8.9, -13.846], [3.073, 7.694, -13.788], [-6.158, 3.34, -13.797], [-1.304, 7.011, -11.845], [-1.766, 3.985, -11.593], [1.388, 6.411, -11.718], [-2.194, 1.178, -11.468], [1.016, 3.659, -11.597], [-4.193, 7.321, -11.646], [-0.949, 9.785, -11.649], [-7.391, 4.927, -11.566], [-4.563, 4.54, -11.554], [-3.826, 10.112, -11.394], [-5.797, 6.042, -10.077], [-2.734, 5.897, -9.786], [2.505, 5.946, -9.75], [-2.246, 10.081, -9.76], [2.021, 8.016, -8.63], [-5.973, 7.96, -8.476], [-5.982, 4.084, -8.459], [-1.978, 3.694, -8.49], [-2.001, 8.098, -8.415], [-0.03, 4.026, -7.098], [3.966, 8.062, -7.111], [0.074, 7.985, -7.118], [-3.935, 3.985, -7.078], [-3.986, 8.004, -7.005], [0.004, 9.985, -5.663], [-3.989, 5.989, -5.645], [-4.014, 10.046, -5.666], [-0.003, 2.022, -5.659], [0.008, 6.008, -5.677], [2.001, 6.004, -4.245], [-2.001, 2.001, -4.245], [-2.001, 6.004, -4.245], [-2.001, 10.006, -4.245], [-6.004, 6.004, -4.245], [2.001, 8.005, -2.83], [-2.001, 4.002, -2.83], [-2.001, 8.005, -2.83], [-6.004, 4.002, -2.83], [-6.004, 8.005, -2.83], [-4.002, 8.005, -1.415], [0.0, 0.0, -1.415], [0.0, 4.002, -1.415], [0.0, 8.005, -1.415], [-4.002, 4.002, -1.415], [-4.002, 10.006, 0.0], [0.0, 2.001, 0.0], [0.0, 6.004, 0.0], [0.0, 10.006, 0.0], [-4.002, 6.004, 0.0], [-2.001, 6.004, 1.415], [-2.001, 10.006, 1.415], [-6.004, 6.004, 1.415], [2.001, 6.004, 1.415], [-2.001, 2.001, 1.415], [-2.001, 8.005, 2.83], [-6.004, 4.002, 2.83], [-6.004, 8.005, 2.83], [2.001, 8.005, 2.83], [-2.001, 4.002, 2.83], [0.0, 4.002, 4.245], [0.0, 8.005, 4.245], [-4.002, 4.002, 4.245], [-4.002, 8.005, 4.245], [4.002, 8.005, 4.245], [-0.007, 5.998, 5.68], [-0.003, 10.004, 5.642], [-3.982, 5.998, 5.655], [-4.029, 10.007, 5.658], [0.02, 2.018, 5.677], [-2.005, 2.009, 7.05], [1.973, 6.008, 7.1], [-2.015, 10.024, 7.026], [-2.004, 5.995, 7.095], [-5.949, 6.028, 7.079], [-2.116, 3.963, 8.49], [1.992, 8.022, 8.522], [-5.837, 8.026, 8.518], [-6.082, 4.015, 8.465], [-1.947, 8.04, 8.462], [-4.116, 3.653, 9.833], [0.006, 8.35, 9.904], [0.034, 3.251, 9.992], [3.936, 7.991, 10.057], [-3.86, 8.485, 9.894], [-0.336, 10.025, 11.46], [-3.276, 10.262, 11.411], [2.05, 6.84, 11.752], [-6.812, 5.18, 11.706], [-1.532, 1.653, 11.725], [-0.69, 7.232, 11.815], [-4.041, 4.806, 11.823], [-3.505, 7.499, 11.904], [1.734, 4.027, 11.995], [-1.249, 4.526, 12.047], [-5.625, 3.585, 13.906], [-1.916, 8.864, 13.972], [0.882, 8.472, 13.968], [-2.815, 3.217, 14.046], [3.64, 8.013, 13.992], [-5.173, 6.37, 14.094], [0.489, 5.658, 14.067], [-4.714, 9.218, 14.056], [-2.356, 6.056, 14.13], [0.025, 2.819, 14.068], [2.056, 6.84, 16.21], [1.645, 4.033, 16.269], [-6.769, 5.222, 16.208], [-3.153, 10.433, 16.173], [-0.73, 7.242, 16.22], [-1.143, 4.441, 16.266], [-1.559, 1.642, 16.214], [-3.548, 7.629, 16.244], [-3.965, 4.82, 16.24], [-0.363, 10.043, 16.183], [0.463, 5.654, 18.461], [0.046, 2.833, 18.44], [3.644, 8.034, 18.402], [-4.747, 9.252, 18.403], [-2.347, 6.038, 18.436], [-2.753, 3.235, 18.41], [0.851, 8.449, 18.399], [-5.162, 6.436, 18.416], [-5.566, 3.622, 18.382], [-1.947, 8.837, 18.385], [-1.147, 4.455, 20.625], [-1.552, 1.64, 20.587], [2.053, 6.831, 20.62], [1.668, 4.037, 20.624], [-3.952, 4.827, 20.598], [-0.37, 10.044, 20.595], [-0.768, 7.254, 20.624], [-6.745, 5.225, 20.59], [-3.155, 10.423, 20.586], [-3.549, 7.636, 20.605]]}}], "notes_on_the_results": {"notes": ["in cell 1 the two interfaces together are rich in the semiconductor's anions, as the search could choose among a face's endings and add atoms; a real contact with fewer to draw on could have another barrier", "the search could add or remove atoms at the chemical potentials given, as if from a reservoir, and the interface energy includes what that gained; had the two crystals been their only source, with pure elements left over, the same cells would give 0.88 J/m², or less if those elements reacted in turn"]}, "run_times": ["structure search with the learned potential PET-MAD, 5 runs (74 to 172 atoms): 401 to 797 s each on 16 vCPUs (AMD EPYC).", "r²SCAN relaxation in our DFT code, 4 runs (74 to 172 atoms): 66 to 228 s each on 16 vCPUs (AMD EPYC).", "r²SCAN single point in our DFT code (172 atoms): 765 s on 16 vCPUs (AMD EPYC).", "r²SCAN single point in our DFT code, 3 runs (74 to 144 atoms): 81 to 418 s each on 16 vCPUs (AMD EPYC, Intel Xeon)."]}